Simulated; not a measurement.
{"formula": "Ba2PdAs2", "space_group": "C2/m", "property": "band gap", "method": {"name": "HSE06, without phonons or spin–orbit coupling", "program": "dft", "known_error": "In our tests HSE06 closed several narrow gaps, of up to 0.3 eV, and an optical one of 0.75 eV. A zero can also be false where the real crystal has a lower symmetry."}, "structure": {"cell": {"a": 12.062, "b": 4.306, "c": 11.644, "beta": 109.15}, "sites": [["Ba", "4i", 0.0838, 0, 0.4012], ["Ba", "4i", 0.3031, 0, 0.8611], ["Pd", "4i", 0.4274, 0, 0.1818], ["As", "4i", 0.0395, 0, 0.9119], ["As", "4i", 0.3453, 0, 0.3532]], "relaxed_in": "r²SCAN+rVV10", "starting_structure": "a calculated one from the Alexandria database"}, "values": {"band_gap_eV": 0.0}, "ground_state": {"method": "r²SCAN+rVV10", "program": "dft", "energy_above_hull_meV_per_atom": 32, "band_gap_eV": 0.0, "magnetic_order": "none"}, "run_times": {"this_property": ["HSE06 single point with band energies (10 atoms, 54 k-points, bands at 9 k-points): 32 s on 16 vCPUs (AMD EPYC)."]}}